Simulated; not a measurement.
{"case": "H as an interstitial at the interface of NiSi₀.₅Ge₀.₅(010) on Si₀.₅Ge₀.₅(001)", "method": "The results below are calculated by density functional theory, and not measured. Each follows the name of its functional. The learned potential PET-MAD relaxed 350 starting structures. From its lowest, the roomiest holes and displacements of the best, r²SCAN in our DFT code (PAW, 500 eV, Gaussian smearing of 0.1 eV) relaxed 34 to 0.02 eV/Å on a shifted 3×3 k-mesh, and gave the listed sites' values on 5×5. The slab has a dipole correction. Its two ends are held, at the distance that PET-MAD's relaxation or else the clean cell gave, unless r²SCAN's stress across it was over 0.3 GPa and so reset that. HSE06, also in our DFT code, ran on the whole cell at r²SCAN's structures. Its value is its difference from r²SCAN on 3×3, added to r²SCAN's. Taking that on 2×2 instead moves the energies and shifts that are given by up to 0.04 eV. For 5 of HSE06's sites our DFT code warned that a state with a gap or unpaired electrons might lie lower, which wasn't pursued. Band edges are the bulk crystal's in the same functional, placed in the cell by the potential at its atoms. For the lower density, only each region's lowest site, and any undistorted rival of a distorted one, were relaxed again by r²SCAN in a wider cell, with spin where they had it and values on 3×3. The meshes leave a change of under about 0.03 eV between the densities unresolved. A site has spin only where a moment is given. Nothing has spin–orbit coupling.", "check_against_measurements": "This method failed its check against measurements: r²SCAN missed 14 segregation and partition energies at silicides and germanides by 0.46 eV (root mean square), against 0.28 eV for guessing zero, though nearly all of those rest on one study each and about half weren't at equilibrium. Its shifts at the lowest site missed 22 measured changes in the effective barrier, mostly at unknown densities of dopant, by 0.26 eV, against 0.29 eV for guessing no change, and had the right sign for only 11 of the 15 that were 0.1 eV or more. No measurement tested the segregation energy from the semiconductor's interior, which site is lowest, the barriers themselves, or any value in HSE06 or at the lower density.", "numerical_checks": "In 24 cases at contacts, r²SCAN single points in VASP came within 0.08 eV of our DFT code's for one segregation energy each and any shift, and a finer k-mesh moved those by up to 0.04 eV. A longer search found no lower site for that energy but for a form of Se in Si that only a dense sheet can take. A slab thinner by a fifth moved four dopants' energies at one contact by up to 0.07 eV from the semiconductor's interior and 0.13 eV from the metal's.", "limits": "This is one ordered interface at 0 K, with one dopant atom in each cell. It has no steps, dislocations, vacancies, clusters or second phases, which can dominate a real sample, and nothing tests whether so much of the dopant would dissolve.", "interface": "Calculated figures here are r²SCAN's, unless another method is named. NiSi₀.₅Ge₀.₅ (MnP type, with a = 5.21, b = 3.38 and c = 5.72 Å before straining) is laid with its (010) face on Si₀.₅Ge₀.₅(001), and its [1 0 0] direction along the semiconductor's [1 0 0]. The semiconductor has r²SCAN's own lattice, and the contact is strained to fit it, by +6.4% along that direction and −3.0% across it. This orientation was picked because it fits a small cell, and needn't be the one in which a real film grows. The SiGe is an ordered stand-in for the random alloy, in which every atom has two Si and two Ge neighbours. The contact's Si and Ge are ordered too. The Si₀.₅Ge₀.₅ ends in a plane of 2 Ge and 2 Si. The next plane has 2 Si, and the one over it 4 Ni, 2 Si and 2 Ge. At the interface, 2 Si lie off the contact's own sites, and are counted with it. The bonds from the semiconductor to the contact, up to 1.2 times the sum of the covalent radii, are 4 Si–Ni of 2.39 to 2.43 Å, 2 Ge–Si of 2.46 Å, 2 Ge–Ni of 2.46 Å and 2 Si–Si of 2.36 to 2.37 Å. The slab has 29 Å of the semiconductor under 16 Å of the contact. The contact's far face is held on the strained crystal's sites, and is bare. Hydrogen closes every bond of the semiconductor's far face. The learned potential PET-MAD searched over where each crystal ends and how the two lie, with single atoms of Ni and Si added or removed, and r²SCAN relaxed 10 of its lowest structures. The lowest of those was taken. Short anneals with that potential then found no lower arrangement of the same atoms. The search may have missed a lower structure, and kept only abrupt ones, so any mixing or further reaction of the two crystals is left out. The structure wasn't compared with a measured one.", "definitions": "The segregation energy is that of the cell with H on the lowest site found at the interface, less that with it on the lowest found in one side's interior, both as an interstitial. It is negative where the dopant prefers the interface, which reaches from about 3.8 Å under the boundary to 4.1 Å over it. The boundary is the height at which Si₀.₅Ge₀.₅, below, meets NiSi₀.₅Ge₀.₅. The energies in sites count from that lowest site at the interface. Every cell is neutral and has one dopant, so in an interior too the dopants form a sheet. Its carriers can pass to the other side, 1 to 2 nm away, so that reference isn't a bulk crystal's at a set Fermi level. The shift is the doped cell's barrier for electrons less the clean cell's, from the electrostatic potential at the deep atoms of each side, so that it includes any band bending in the first 1 to 2 nm. The barrier for holes changes by as much the other way. A barrier lies between the Fermi level and a band edge of bulk Si₀.₅Ge₀.₅, and is negative where the Fermi level is in that band. H was also tried in place of Ge, Ni or Si, with DFT only where the potential put that near the lowest. Sites that replace different atoms are compared at the chemical potentials that the crystals Si, Ge and Ni₂SiGe set.", "warnings": ["Some of these results are doubtful; see the notes after them."], "dopant_density_in_1e14_per_cm2": 1.62, "segregation_energy_eV": {"from the interior of Si₀.₅Ge₀.₅": {"r2SCAN": -1.22, "HSE06": -1.27}, "from the interior of NiSi₀.₅Ge₀.₅": {"r2SCAN": -0.47, "HSE06": -0.41}}, "electron_barrier_shift_eV": {"r2SCAN": 0.03, "HSE06": 0.04}, "lowest_site_at_the_interface": {"relaxed_in": "r2SCAN", "place": "the interface", "sort": "as an interstitial", "height_over_the_boundary_A": 0.5, "neighbours": "1 Ni at 1.55 Å and 1 Si at 1.66 Å"}, "partition_energy_eV": {"inside NiSi₀.₅Ge₀.₅ less inside Si₀.₅Ge₀.₅": {"r2SCAN": -0.74, "HSE06": -0.86}}, "barriers_eV": {"r2SCAN": {"clean": {"for electrons": 0.54, "for holes": 0.06}, "doped": {"for electrons": 0.57, "for holes": 0.03}}, "HSE06": {"clean": {"for electrons": 0.73, "for holes": 0.19}, "doped": {"for electrons": 0.77, "for holes": 0.15}}}, "at_a_lower_density_in_r2SCAN": {"dopant_density_in_1e14_per_cm2": 0.81, "segregation_energy_eV": {"from the interior of Si₀.₅Ge₀.₅": -1.12, "from the interior of NiSi₀.₅Ge₀.₅": -0.44}, "electron_barrier_shift_eV": 0.01, "neighbours_at_the_interface": "1 Ni at 1.55 Å and 1 Si at 1.66 Å"}, "over_all_sorts_of_site_in_r2SCAN": {"lowest_sort": {"at the interface": "in place of Si", "inside Si₀.₅Ge₀.₅": "as an interstitial", "inside NiSi₀.₅Ge₀.₅": "as an interstitial"}, "segregation_energy_eV": {"from the interior of Si₀.₅Ge₀.₅": -1.46, "from the interior of NiSi₀.₅Ge₀.₅": -0.72}, "electron_barrier_shift_eV": 0.04}, "sites": [{"relaxed_in": "r2SCAN", "place": "the interior of Si₀.₅Ge₀.₅", "sort": "as an interstitial", "height_over_the_boundary_A": -15.0, "neighbours": "1 Si at 1.59 Å and 1 Ge at 1.68 Å", "counts_as_the_interface": false, "energy_eV": {"r2SCAN": 1.23}, "raises_the_upper_ends_levels_against_the_lowers_by_eV": {"r2SCAN": 0.64}}, {"relaxed_in": "r2SCAN", "place": "the interior of Si₀.₅Ge₀.₅", "sort": "as an interstitial", "height_over_the_boundary_A": -15.0, "neighbours": "2 Si at 1.62 to 1.63 Å", "counts_as_the_interface": false, "energy_eV": {"r2SCAN": 1.22, "HSE06": 1.27}, "raises_the_upper_ends_levels_against_the_lowers_by_eV": {"r2SCAN": 0.64}}, {"relaxed_in": "r2SCAN", "place": "the interface", "sort": "as an interstitial", "height_over_the_boundary_A": -1.2, "neighbours": "1 Si at 1.50 Å", "counts_as_the_interface": true, "energy_eV": {"r2SCAN": 0.06}, "electron_barrier_shift_eV": {"r2SCAN": -0.03}}, {"relaxed_in": "r2SCAN", "place": "the interface", "sort": "as an interstitial", "height_over_the_boundary_A": 0.2, "neighbours": "1 Ge at 1.62 Å and 1 Ni at 1.68 Å", "counts_as_the_interface": true, "energy_eV": {"r2SCAN": 0.05, "HSE06": 0.07}, "electron_barrier_shift_eV": {"r2SCAN": -0.12, "HSE06": -0.16}}, {"relaxed_in": "r2SCAN", "place": "the first atomic layer of NiSi₀.₅Ge₀.₅", "sort": "in place of Si", "height_over_the_boundary_A": 0.3, "neighbours": "1 Ge at 1.55 Å", "replaces_atom": 129, "moved_off_that_site_A": 1.2, "counts_as_the_interface": true, "energy_eV": {"r2SCAN": -0.13}, "electron_barrier_shift_eV": {"r2SCAN": 0.09}}, {"relaxed_in": "r2SCAN", "place": "the first atomic layer of NiSi₀.₅Ge₀.₅", "sort": "in place of Si", "height_over_the_boundary_A": 0.3, "neighbours": "1 Ni at 1.59 Å and 1 Si at 1.64 Å", "replaces_atom": 129, "moved_off_that_site_A": 1.0, "counts_as_the_interface": true, "energy_eV": {"r2SCAN": -0.25, "HSE06": -0.27}, "electron_barrier_shift_eV": {"r2SCAN": 0.04, "HSE06": 0.05}}, {"relaxed_in": "r2SCAN", "place": "the interface", "sort": "as an interstitial", "height_over_the_boundary_A": 0.5, "neighbours": "1 Ni at 1.55 Å and 1 Si at 1.66 Å", "counts_as_the_interface": true, "energy_eV": {"r2SCAN": 0.0, "HSE06": 0.0}, "electron_barrier_shift_eV": {"r2SCAN": 0.03, "HSE06": 0.04}}, {"relaxed_in": "r2SCAN", "place": "the interface", "sort": "as an interstitial", "height_over_the_boundary_A": 0.9, "neighbours": "2 Ni at 1.61 to 1.64 Å", "counts_as_the_interface": true, "energy_eV": {"r2SCAN": 0.08}, "electron_barrier_shift_eV": {"r2SCAN": -0.06}}, {"relaxed_in": "r2SCAN", "place": "the interior of NiSi₀.₅Ge₀.₅", "sort": "as an interstitial", "height_over_the_boundary_A": 8.2, "neighbours": "3 Ni at 1.70 to 1.73 Å", "counts_as_the_interface": false, "energy_eV": {"r2SCAN": 0.49}}, {"relaxed_in": "r2SCAN", "place": "the interior of NiSi₀.₅Ge₀.₅", "sort": "as an interstitial", "height_over_the_boundary_A": 11.5, "neighbours": "3 Ni at 1.61 to 1.71 Å", "counts_as_the_interface": false, "energy_eV": {"r2SCAN": 0.47, "HSE06": 0.41}}], "change_in_an_electrons_potential_energy": {"about": "In r²SCAN, with the dopant on that lowest site: the median over the other atoms in slices of 4 Å, against the deep atoms of Si₀.₅Ge₀.₅.", "height_over_the_boundary_A": [-29, -25, -22, -19, -14, -10, -6, -2, 2, 6, 10, 14, 16], "eV": [0.0, 0.0, 0.0, 0.0, 0.0, 0.0, 0.0, 0.01, -0.01, -0.01, -0.03, -0.03, -0.04]}, "structures": {"about": "Cartesian positions in Å, both relaxed in r²SCAN. The doped one has the lowest site at the interface, and began from PET-MAD's relaxed structure. Atoms count from 1.", "cell": [[5.5488, 5.5488, 0.0], [-5.5488, 5.5488, 0.0], [0.0, 0.0, 60.2938]], "boundary_z": 37.36, "held_atoms": [1, 2, 3, 5, 17, 18, 19, 21, 33, 34, 35, 36, 37, 38, 39, 40, 147, 148, 149, 150, 151, 152, 153, 154, 171, 172, 173, 174, 175, 176, 177, 178], "clean": ["Si -1.590 3.885 7.855", "Ge 1.138 6.714 7.809", "Si -0.009 8.303 9.163", "Si -1.347 6.919 10.535", "Ge -2.717 5.565 9.111", "Ge -4.166 4.169 10.511", "Si -0.037 11.057 11.913", "Si -1.368 9.674 13.301", "Ge -2.756 8.297 11.906", "Ge 1.344 1.359 13.294", "Si -0.036 2.744 14.689", "Si 4.181 6.907 16.076", "Ge 2.797 5.523 14.682", "Ge 1.349 4.136 16.073", "Si -0.036 5.521 17.464", "Ge -2.752 2.748 17.463", "Si -1.590 9.435 7.854", "Ge 1.139 1.164 7.810", "Si -0.009 2.753 9.164", "Si -1.348 1.370 10.536", "Ge 2.831 5.565 9.110", "Ge 1.383 4.169 10.510", "Si -0.037 5.508 11.912", "Si -1.368 4.126 13.301", "Ge 2.793 8.297 11.907", "Ge 1.344 6.908 13.294", "Si -0.036 8.292 14.689", "Si -1.368 6.907 16.076", "Ge -2.752 5.523 14.682", "Ge 1.349 9.684 16.073", "Si 5.512 5.521 17.464", "Ge -2.752 8.297 17.463", "H -2.657 2.882 7.624", "H -1.137 4.275 6.495", "H 0.102 5.608 7.579", "H 1.543 7.179 6.412", "H -2.655 8.431 7.624", "H -1.137 9.824 6.493", "H -5.445 5.607 7.578", "H 1.546 1.631 6.413", "Si -1.367 4.136 18.853", "Ge 1.347 6.911 18.852", "Si -0.037 8.299 20.242", "Si -1.368 6.912 21.629", "Ge -2.753 5.524 20.241", "Ge 1.348 9.687 21.631", "Si 5.511 5.527 23.019", "Si -1.368 9.689 24.408", "Ge -2.752 8.299 23.020", "Ge 1.347 1.365 24.409", "Si -0.036 2.755 25.797", "Si -1.370 1.367 27.179", "Ge 2.793 5.524 25.797", "Ge 1.348 4.139 27.194", "Si -0.043 5.535 28.571", "Ge -2.749 2.747 28.579", "Si -1.367 9.684 18.853", "Ge 1.347 1.362 18.852", "Si -0.037 2.750 20.242", "Si -1.368 1.363 21.629", "Ge 2.796 5.524 20.241", "Ge 1.348 4.138 21.631", "Si -0.038 5.527 23.019", "Si -1.368 4.140 24.408", "Ge -2.752 2.750 23.020", "Ge 1.347 6.914 24.409", "Si -0.036 8.304 25.797", "Si -1.370 6.916 27.179", "Ge -2.756 5.525 25.797", "Ge 1.348 9.688 27.194", "Si 5.505 5.535 28.571", "Ge -2.749 8.296 28.579", "Si -1.367 4.146 29.961", "Ge 1.342 6.914 29.967", "Si -0.027 8.324 31.353", "Si -1.376 6.922 32.689", "Ge -2.772 5.510 31.353", "Ge 1.355 9.680 32.797", "Si 5.473 5.579 34.106", "Si -1.346 9.719 35.506", "Ge -2.712 8.254 34.162", "Ge 1.330 1.344 35.553", "Ge 2.514 5.207 36.939", "Si -1.367 9.695 29.961", "Ge 1.342 1.365 29.967", "Si -0.027 2.775 31.354", "Si -1.376 1.373 32.690", "Ge 2.777 5.510 31.353", "Ge 1.355 4.131 32.797", "Si -0.076 5.579 34.106", "Si -1.345 4.170 35.506", "Ge -2.712 2.705 34.162", "Ge 1.329 6.893 35.553", "Si 0.126 8.510 36.950", "Ge -3.035 5.207 36.939", "Ni 1.538 3.788 38.689", "Ni -1.284 6.700 40.695", "Ni 1.530 6.017 40.665", "Ni -1.062 8.659 39.070", "Si -2.990 7.413 39.230", "Ge 3.211 4.427 40.534", "Si 0.555 8.156 40.624", "Ge -0.123 5.308 39.091", "Ni 1.555 3.832 42.319", "Ni -1.299 6.717 43.904", "Ni 1.560 6.010 43.958", "Ni -1.167 8.699 42.245", "Si -2.988 7.287 42.316", "Ge 3.292 4.428 43.939", "Si 0.515 8.112 43.940", "Ge -0.180 5.383 42.304", "Ni 1.538 9.337 38.689", "Ni 4.265 6.700 40.695", "Ni -4.019 6.016 40.665", "Ni -1.062 3.110 39.070", "Si 2.559 7.413 39.230", "Ge -2.337 4.427 40.534", "Si 0.555 2.607 40.624", "Ge -0.123 10.857 39.092", "Ni 1.555 9.380 42.319", "Ni 4.250 6.717 43.904", "Ni -3.989 6.010 43.958", "Ni -1.167 3.150 42.245", "Si 2.561 7.287 42.317", "Ge -2.257 4.428 43.939", "Si 0.515 2.564 43.940", "Ge 5.369 5.383 42.304", "Si 0.126 2.961 36.950", "Si -1.284 6.764 37.699", "Si 4.265 6.764 37.699", "Ni 1.523 3.834 45.580", "Ni -1.302 6.710 47.252", "Ni 1.559 6.010 47.202", "Ni -1.153 8.676 45.592", "Si -2.967 7.288 45.583", "Ge 3.282 4.439 47.228", "Si 0.526 8.109 47.226", "Ge -0.205 5.415 45.582", "Ni 1.542 3.829 48.861", "Ni -1.299 6.710 50.478", "Ni 1.558 6.006 50.496", "Ni -1.157 8.685 48.873", "Si -2.993 7.278 48.860", "Ge 3.280 4.440 50.534", "Si 0.532 8.105 50.523", "Ge -0.179 5.393 48.862", "Ni 1.543 3.827 52.151", "Ni -1.289 6.707 53.794", "Ni 1.575 6.005 53.794", "Ni -1.142 8.674 52.151", "Si -2.969 7.275 52.151", "Ge 3.293 4.431 53.794", "Si 0.537 8.106 53.794", "Ge -0.176 5.402 52.151", "Ni 1.523 9.382 45.580", "Ni 4.247 6.710 47.252", "Ni -3.990 6.010 47.202", "Ni -1.153 3.127 45.592", "Si 2.582 7.288 45.583", "Ge -2.267 4.439 47.228", "Si 0.526 2.560 47.226", "Ge 5.344 5.415 45.582", "Ni 1.542 9.377 48.861", "Ni 4.250 6.710 50.478", "Ni -3.991 6.006 50.496", "Ni -1.157 3.136 48.873", "Si 2.555 7.278 48.860", "Ge -2.269 4.440 50.534", "Si 0.532 2.556 50.523", "Ge 5.370 5.393 48.862", "Ni 1.543 9.376 52.151", "Ni 4.260 6.707 53.794", "Ni -3.974 6.005 53.794", "Ni -1.142 3.126 52.151", "Si 2.580 7.275 52.151", "Ge -2.255 4.431 53.794", "Si 0.537 2.557 53.794", "Ge 5.373 5.402 52.151"], "doped": ["Si -1.590 3.885 7.776", "Ge 1.138 6.714 7.731", "Si -0.009 8.303 9.085", "Si -1.347 6.916 10.456", "Ge -2.717 5.565 9.032", "Ge -4.166 4.167 10.432", "Si -0.042 11.049 11.833", "Si -1.374 9.664 13.221", "Ge -2.761 8.289 11.827", "Ge 1.338 1.349 13.214", "Si -0.046 2.729 14.610", "Si 4.170 6.890 15.996", "Ge 2.788 5.508 14.602", "Ge 1.339 4.119 15.993", "Si -0.050 5.501 17.383", "Ge -2.766 2.727 17.382", "Si -1.590 9.435 7.775", "Ge 1.139 1.164 7.731", "Si -0.009 2.753 9.085", "Si -1.348 1.367 10.456", "Ge 2.831 5.565 9.031", "Ge 1.382 4.167 10.431", "Si -0.042 5.500 11.833", "Si -1.374 4.115 13.221", "Ge 2.788 8.289 11.827", "Ge 1.338 6.898 13.214", "Si -0.046 8.278 14.609", "Si -1.378 6.890 15.996", "Ge -2.761 5.508 14.602", "Ge 1.339 9.668 15.993", "Si 5.499 5.500 17.383", "Ge -2.766 8.276 17.383", "H -2.657 2.882 7.545", "H -1.137 4.275 6.417", "H 0.102 5.608 7.500", "H 1.543 7.179 6.333", "H -2.655 8.431 7.545", "H -1.137 9.824 6.415", "H -5.445 5.607 7.499", "H 1.546 1.631 6.335", "Si -1.382 4.112 18.772", "Ge 1.333 6.888 18.771", "Si -0.054 8.272 20.162", "Si -1.387 6.883 21.549", "Ge -2.770 5.497 20.160", "Ge 1.330 9.658 21.551", "Si 5.489 5.495 22.938", "Si -1.392 9.654 24.325", "Ge -2.775 8.266 22.938", "Ge 1.324 1.331 24.328", "Si -0.061 2.717 25.719", "Si -1.396 1.326 27.099", "Ge 2.768 5.486 25.716", "Ge 1.323 4.100 27.115", "Si -0.072 5.494 28.490", "Ge -2.783 2.703 28.493", "Si -1.382 9.661 18.772", "Ge 1.333 1.339 18.771", "Si -0.054 2.723 20.160", "Si -1.387 1.335 21.548", "Ge 2.778 5.497 20.160", "Ge 1.329 4.109 21.549", "Si -0.059 5.493 22.937", "Si -1.390 4.105 24.328", "Ge -2.773 2.717 22.939", "Ge 1.325 6.878 24.327", "Si -0.063 8.265 25.712", "Si -1.396 6.877 27.097", "Ge -2.781 5.486 25.716", "Ge 1.319 9.646 27.107", "Si 5.477 5.486 28.488", "Ge -2.776 8.251 28.500", "Si -1.403 4.102 29.871", "Ge 1.313 6.871 29.889", "Si -0.056 8.275 31.283", "Si -1.404 6.866 32.617", "Ge -2.801 5.461 31.274", "Ge 1.330 9.632 32.726", "Si 5.444 5.538 34.028", "Si -1.443 9.693 35.377", "Ge -2.777 8.196 34.057", "Ge 1.292 1.303 35.493", "Ge 2.539 5.201 36.897", "Si -1.394 9.647 29.885", "Ge 1.313 1.313 29.882", "Si -0.070 2.719 31.252", "Si -1.409 1.327 32.609", "Ge 2.745 5.461 31.272", "Ge 1.308 4.068 32.686", "Si -0.107 5.495 34.019", "Si -1.370 4.104 35.451", "Ge -2.743 2.649 34.095", "Ge 1.285 6.818 35.456", "Si -0.054 8.394 36.766", "Ge -3.075 5.149 36.856", "Ni 1.559 3.781 38.641", "Ni -1.288 6.685 40.653", "Ni 1.543 6.037 40.659", "Ni -1.114 8.658 39.023", "Si -3.035 7.393 39.231", "Ge 3.205 4.420 40.526", "Si 0.525 8.157 40.584", "Ge -0.097 5.298 39.065", "Ni 1.566 3.881 42.340", "Ni -1.287 6.728 43.914", "Ni 1.566 6.020 43.947", "Ni -1.135 8.699 42.238", "Si -2.962 7.343 42.329", "Ge 3.310 4.439 43.937", "Si 0.533 8.122 43.933", "Ge -0.194 5.398 42.289", "Ni 1.385 9.164 38.416", "Ni 4.307 6.672 40.659", "Ni -4.004 6.064 40.750", "Ni -0.998 3.103 39.079", "Si 2.598 7.451 39.260", "Ge -2.384 4.397 40.478", "Si 0.582 2.634 40.663", "Ge 0.016 10.833 39.084", "Ni 1.562 9.370 42.287", "Ni 4.262 6.722 43.918", "Ni -3.981 6.024 43.916", "Ni -1.157 3.146 42.239", "Si 2.584 7.284 42.311", "Ge -2.256 4.433 43.918", "Si 0.515 2.584 43.937", "Ge 5.369 5.383 42.299", "Si 0.120 2.929 36.919", "Si -1.365 6.694 37.703", "Si 4.315 6.714 37.748", "Ni 1.529 3.840 45.580", "Ni -1.298 6.720 47.240", "Ni 1.564 6.015 47.203", "Ni -1.146 8.688 45.593", "Si -2.968 7.287 45.573", "Ge 3.288 4.445 47.224", "Si 0.534 8.117 47.223", "Ge -0.198 5.420 45.576", "Ni 1.544 3.834 48.857", "Ni -1.297 6.713 50.480", "Ni 1.562 6.009 50.492", "Ni -1.153 8.689 48.869", "Si -2.987 7.286 48.862", "Ge 3.281 4.440 50.532", "Si 0.532 8.107 50.523", "Ge -0.179 5.403 48.859", "Ni 1.543 3.827 52.151", "Ni -1.289 6.707 53.794", "Ni 1.575 6.005 53.794", "Ni -1.142 8.674 52.151", "Si -2.969 7.275 52.151", "Ge 3.293 4.431 53.794", "Si 0.537 8.106 53.794", "Ge -0.176 5.402 52.151", "Ni 1.539 9.392 45.580", "Ni 4.254 6.717 47.240", "Ni -3.986 6.016 47.214", "Ni -1.155 3.141 45.590", "Si 2.582 7.293 45.578", "Ge -2.263 4.448 47.228", "Si 0.531 2.566 47.219", "Ge 5.368 5.421 45.579", "Ni 1.545 9.381 48.865", "Ni 4.253 6.712 50.479", "Ni -3.989 6.009 50.492", "Ni -1.154 3.141 48.869", "Si 2.563 7.281 48.858", "Ge -2.265 4.442 50.533", "Si 0.532 2.561 50.519", "Ge 5.369 5.399 48.860", "Ni 1.543 9.376 52.151", "Ni 4.260 6.707 53.794", "Ni -3.974 6.005 53.794", "Ni -1.142 3.126 52.151", "Si 2.580 7.275 52.151", "Ge -2.255 4.431 53.794", "Si 0.537 2.557 53.794", "Ge 5.373 5.402 52.151", "H 1.830 7.800 37.828"]}, "notes_on_the_results": {"warnings": ["At the interface r²SCAN puts H 0.25 eV lower in place of Si, so the main values aren't those of its lowest site.", "In r²SCAN a site at the interface is only 0.05 eV over the interface's lowest and gives a shift of −0.12 eV, so the shift hangs on which is taken.", "In r²SCAN the Fermi level of the doped cell lies at or past a band edge of Si₀.₅Ge₀.₅. Carriers then limit the shift, which depends on the method's gap and the slab's thickness."]}, "run_times": ["r²SCAN relaxation in our DFT code, 32 runs (178 to 179 atoms): 418 to 1,474 s each on 16 vCPUs (AMD EPYC, Intel Xeon).", "search of the dopant's sites with the learned potential PET-MAD (178 atoms): 623 s on 16 vCPUs (Intel Xeon).", "r²SCAN single point in our DFT code, 26 runs (2 to 179 atoms): 5 to 666 s each on 16 vCPUs (AMD EPYC).", "r²SCAN relaxation in our DFT code, 10 runs (179 to 357 atoms): 300 to 2,476 s each on 32 vCPUs (AMD EPYC).", "r²SCAN single point in our DFT code, 6 runs (179 to 357 atoms): 309 to 746 s each on 32 vCPUs (AMD EPYC).", "HSE06 single point in our DFT code, 6 runs (178 to 179 atoms): 406 to 793 s each on 60 vCPUs (AMD EPYC, Intel Xeon).", "HSE06 single point in our DFT code, 6 runs (178 to 179 atoms): 235 to 345 s each on 32 vCPUs (AMD EPYC).", "HSE06 single point in our DFT code (2 atoms): 6 s on 16 vCPUs (AMD EPYC).", "r²SCAN band edges of a bulk crystal in our DFT code, 2 runs (4 atoms): 8 to 9 s each on 16 vCPUs (AMD EPYC).", "HSE06 band edges of a bulk crystal in our DFT code (4 atoms): 20 s on 16 vCPUs (AMD EPYC)."]}